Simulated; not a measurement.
{"series": "Ions by the loss of O2CH from Ga(O2CH)ₙ, in the gas", "what_changes": "the number of O2CH ligands, n", "about": "These values are gathered from the members' own records, and the series may have further members that aren't given here. A pair of members is compared in the methods that have both. The methods disagree on it if two put it in opposite orders, each by more than any stated margin, and it's otherwise too close to tell if one is within that margin. Signs are counted likewise. A percentage is null where the mean size is within the margin. Agreement between methods doesn't show that they're right.", "quantities": [{"quantity": "the threshold at 0 K of dissociative attachment, with the electron on what is lost, in eV", "methods_and_checks": ["A threshold is the least energy that an electron has to bring for the parts at rest, with no barrier or resonance calculated, and a negative one means that the step gives out energy. Single points in PySCF, in a triple-zeta basis with diffuse functions (quadruple zeta for CCSD(T)), on ωB97X-D3(BJ) structures, with a shared spin–orbit shift and, unless the value is vertical, zero-point energy. A member may never have been made. Each ion has the lowest form that any start reached. Other isomers weren't searched for, and may lie lower. Thresholds of attachment aren't checked against measurements."], "members": [{"member": "e⁻ + Ga(O2CH) → Ga + O2CH⁻", "ωB97M-V": 1.32, "PBE0-D3(BJ)": 1.28, "r²SCAN-D4": 1.33, "B2GP-PLYP-D3(BJ)": 1.34, "CCSD(T)": 1.32}, {"member": "e⁻ + Ga(O2CH)2 → Ga(O2CH) + O2CH⁻", "ωB97M-V": -1.18, "PBE0-D3(BJ)": -1.07, "r²SCAN-D4": -0.88, "B2GP-PLYP-D3(BJ)": -1.08, "CCSD(T)": -1.09}, {"member": "e⁻ + Ga(O2CH)3 → Ga(O2CH)2 + O2CH⁻", "ωB97M-V": 1.14, "PBE0-D3(BJ)": 1.03, "r²SCAN-D4": 1.08, "B2GP-PLYP-D3(BJ)": 1.17}], "agreement": {"margin": 0.05, "all methods": {"on_each_member's_sign": {"agree": 3, "disagree": 0}, "on_each_pair's_order": {"agree": 3, "disagree": 0}}, "PBE0-D3(BJ) against ωB97M-V": {"on_each_member's_sign": {"agree": 3, "disagree": 0}, "on_each_pair's_order": {"agree": 3, "disagree": 0}, "mean_difference": -0.0133, "mean_absolute_difference_as_percent_of_the_mean_size": 7.1, "mean_absolute_difference_in_changes_between_members_as_percent_of_their_mean_size": 8.8}, "r²SCAN-D4 against ωB97M-V": {"on_each_member's_sign": {"agree": 3, "disagree": 0}, "on_each_pair's_order": {"agree": 3, "disagree": 0}, "mean_difference": 0.0833, "mean_absolute_difference_as_percent_of_the_mean_size": 10.2, "mean_absolute_difference_in_changes_between_members_as_percent_of_their_mean_size": 14.4}, "B2GP-PLYP-D3(BJ) against ωB97M-V": {"on_each_member's_sign": {"agree": 3, "disagree": 0}, "on_each_pair's_order": {"agree": 3, "disagree": 0}, "mean_difference": 0.05, "mean_absolute_difference_as_percent_of_the_mean_size": 4.1, "mean_absolute_difference_in_changes_between_members_as_percent_of_their_mean_size": 3.2}, "CCSD(T) against ωB97M-V": {"on_each_member's_sign": {"agree": 2, "disagree": 0}, "on_each_pair's_order": {"agree": 1, "disagree": 0}, "mean_difference": 0.045, "mean_absolute_difference_as_percent_of_the_mean_size": 3.6, "mean_absolute_difference_in_changes_between_members_as_percent_of_their_mean_size": 3.6}}}, {"quantity": "the threshold at 0 K of dissociative ionisation, in eV", "methods_and_checks": ["A threshold is the least energy that an electron has to bring for the parts at rest, with no barrier or resonance calculated, and a negative one means that the step gives out energy. Single points in PySCF, in a triple-zeta basis with diffuse functions (quadruple zeta for CCSD(T)), on ωB97X-D3(BJ) structures, with a shared spin–orbit shift and, unless the value is vertical, zero-point energy. A member may never have been made. Each ion has the lowest form that any start reached. Other isomers weren't searched for, and may lie lower. The check that follows covers only the members that are marked as within it. On 16 measured thresholds of dissociative ionisation (of halomethanes, three hydrides and three carbonyls), ωB97M-V is off by a mean of 0.25 eV (2.1%), which passes the limit of 3% that was set beforehand, as do its trends."], "members": [{"member": "e⁻ + Ga(O2CH) → Ga⁺ + O2CH + 2 e⁻", "ωB97M-V": 10.73, "PBE0-D3(BJ)": 10.65, "r²SCAN-D4": 10.7, "B2GP-PLYP-D3(BJ)": 10.9, "CCSD(T)": 10.87}, {"member": "e⁻ + Ga(O2CH)2 → Ga(O2CH)⁺ + O2CH + 2 e⁻", "ωB97M-V": 11.67, "PBE0-D3(BJ)": 11.5, "r²SCAN-D4": 11.5, "B2GP-PLYP-D3(BJ)": 11.81, "CCSD(T)": 11.84}, {"member": "e⁻ + Ga(O2CH)3 → Ga(O2CH)2⁺ + O2CH + 2 e⁻", "ωB97M-V": 11.73, "PBE0-D3(BJ)": 11.5, "r²SCAN-D4": 11.53, "B2GP-PLYP-D3(BJ)": 11.87}], "agreement": {"margin": 0.05, "all methods": {"on_each_member's_sign": {"agree": 3, "disagree": 0}, "on_each_pair's_order": {"agree": 2, "disagree": 0, "too_close_to_tell": 1}}, "PBE0-D3(BJ) against ωB97M-V": {"on_each_member's_sign": {"agree": 3, "disagree": 0}, "on_each_pair's_order": {"agree": 2, "disagree": 0, "too_close_to_tell": 1}, "mean_difference": -0.16, "mean_absolute_difference_as_percent_of_the_mean_size": 1.4, "mean_absolute_difference_in_changes_between_members_as_percent_of_their_mean_size": 15.0}, "r²SCAN-D4 against ωB97M-V": {"on_each_member's_sign": {"agree": 3, "disagree": 0}, "on_each_pair's_order": {"agree": 2, "disagree": 0, "too_close_to_tell": 1}, "mean_difference": -0.133, "mean_absolute_difference_as_percent_of_the_mean_size": 1.2, "mean_absolute_difference_in_changes_between_members_as_percent_of_their_mean_size": 17.0}, "B2GP-PLYP-D3(BJ) against ωB97M-V": {"on_each_member's_sign": {"agree": 3, "disagree": 0}, "on_each_pair's_order": {"agree": 3, "disagree": 0}, "mean_difference": 0.15, "mean_absolute_difference_as_percent_of_the_mean_size": 1.3, "mean_absolute_difference_in_changes_between_members_as_percent_of_their_mean_size": 3.0}, "CCSD(T) against ωB97M-V": {"on_each_member's_sign": {"agree": 2, "disagree": 0}, "on_each_pair's_order": {"agree": 1, "disagree": 0}, "mean_difference": 0.155, "mean_absolute_difference_as_percent_of_the_mean_size": 1.4, "mean_absolute_difference_in_changes_between_members_as_percent_of_their_mean_size": 3.2}}}, {"quantity": "the threshold at 0 K of dissociative attachment, with the electron on what remains, in eV", "methods_and_checks": ["A threshold is the least energy that an electron has to bring for the parts at rest, with no barrier or resonance calculated, and a negative one means that the step gives out energy. Single points in PySCF, in a triple-zeta basis with diffuse functions (quadruple zeta for CCSD(T)), on ωB97X-D3(BJ) structures, with a shared spin–orbit shift and, unless the value is vertical, zero-point energy. A member may never have been made. Each ion has the lowest form that any start reached. Other isomers weren't searched for, and may lie lower. Thresholds of attachment aren't checked against measurements."], "members": [{"member": "e⁻ + Ga(O2CH) → Ga⁻ + O2CH", "note": "One determinant may give only part of the spin–orbit lowering of the free Ga⁻, so thresholds that produce it may be too high.", "ωB97M-V": 4.64, "PBE0-D3(BJ)": 4.28, "r²SCAN-D4": 4.11, "B2GP-PLYP-D3(BJ)": 4.78, "CCSD(T)": 4.64}, {"member": "e⁻ + Ga(O2CH)2 → Ga(O2CH)⁻ (rearranged) + O2CH", "note": "Ga(O2CH)⁻ has 1 stretched or broken Ga–O bond (4.10 Å). So this value isn't comparable with an intact ion's.", "ωB97M-V": 2.26, "PBE0-D3(BJ)": 2.07, "r²SCAN-D4": 2.09, "B2GP-PLYP-D3(BJ)": 2.43, "CCSD(T)": 2.38}, {"member": "e⁻ + Ga(O2CH)3 → Ga(O2CH)2⁻ (rearranged) + O2CH", "note": "Ga(O2CH)2⁻ has 2 stretched or broken Ga–O bonds (2.82, 2.83 Å). So this value isn't comparable with an intact ion's.", "ωB97M-V": 1.94, "PBE0-D3(BJ)": 1.78, "r²SCAN-D4": 1.8, "B2GP-PLYP-D3(BJ)": 2.15}], "agreement": {"margin": 0.05, "all methods": {"on_each_member's_sign": {"agree": 3, "disagree": 0}, "on_each_pair's_order": {"agree": 3, "disagree": 0}}, "PBE0-D3(BJ) against ωB97M-V": {"on_each_member's_sign": {"agree": 3, "disagree": 0}, "on_each_pair's_order": {"agree": 3, "disagree": 0}, "mean_difference": -0.237, "mean_absolute_difference_as_percent_of_the_mean_size": 8.0, "mean_absolute_difference_in_changes_between_members_as_percent_of_their_mean_size": 7.4}, "r²SCAN-D4 against ωB97M-V": {"on_each_member's_sign": {"agree": 3, "disagree": 0}, "on_each_pair's_order": {"agree": 3, "disagree": 0}, "mean_difference": -0.28, "mean_absolute_difference_as_percent_of_the_mean_size": 9.5, "mean_absolute_difference_in_changes_between_members_as_percent_of_their_mean_size": 14.4}, "B2GP-PLYP-D3(BJ) against ωB97M-V": {"on_each_member's_sign": {"agree": 3, "disagree": 0}, "on_each_pair's_order": {"agree": 3, "disagree": 0}, "mean_difference": 0.173, "mean_absolute_difference_as_percent_of_the_mean_size": 5.9, "mean_absolute_difference_in_changes_between_members_as_percent_of_their_mean_size": 2.6}, "CCSD(T) against ωB97M-V": {"on_each_member's_sign": {"agree": 2, "disagree": 0}, "on_each_pair's_order": {"agree": 1, "disagree": 0}, "mean_difference": 0.06, "mean_absolute_difference_as_percent_of_the_mean_size": 1.7, "mean_absolute_difference_in_changes_between_members_as_percent_of_their_mean_size": 5.0}}}]}